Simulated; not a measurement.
{"formula": "C10H15Cl2N3Zn", "space_group": "P-1", "property": "orbital make-up of the electronic states", "method": {"name": "r²SCAN+rVV10, with Löwdin's projections of the states", "program": "our DFT code", "known_error": "In our tests on 61 crystals, our DFT code and VASP agreed within 0.05 eV on a centre and 1 point on a share nine times in ten, but another choice of orbitals often changes a share by 10 to 60% of itself, and typically moves a centre by 0.1 eV, or by 0.3 for an early metal's d and 0.7 for a metal's p."}, "notes": ["Our DFT code projects the states on free atoms' orbitals, made orthogonal by Löwdin's method, and our own script averages over energy, so counts and shares are approximate.", "A shell's centre is the mean energy of the middle 80% of its filled states, over all its element's atoms, and its marks are the means around their 10% and 90% points. Its count includes its share of the bonds, so a formally empty shell has one too.", "In our tests against measurement (in arXiv:1505.05245 and arXiv:2007.11150), r²SCAN put the d states of Zn and Cd 1.6 to 3.2 eV too high.", "Energies are from the valence-band top, and states are counted down to −12 eV, or −17 for Zn 3d. A shell may have gaps between its marks, so its centre is a mean and needn't be a level. Weight in a distant band can pull a mark far out, and the centre too.", "The shares of the highest filled and the lowest empty state are means over any states that are degenerate with them. Those within 0.3 eV can differ, since a flatter band nearby can outweigh that state.", "The rest of the states lies in shells that aren't named, such as most elements' outer s, or in no orbital, as between the atoms. Most metals' empty p shells aren't projected on, so their neighbours' counts and shares take in part of that weight.", "The remaining notes are on the crystal's structure and ground state.", "In a crystal of molecules, the gap in r²SCAN+rVV10 was typically 35 to 45% narrower than by G₀W₀ in our tests."], "caution": "Some of these results are doubtful; see the notes after them.", "values": {"filled_shells": {"N 2p": {"electrons_per_atom": 3.7, "centre_eV": -4.45, "lower_mark_eV": -9.4, "upper_mark_eV": -0.7}, "H 1s": {"electrons_per_atom": 0.7, "centre_eV": -5.51, "lower_mark_eV": -10.2, "upper_mark_eV": -2.5}, "Zn 3d": {"electrons_per_atom": 10.0, "centre_eV": -4.62, "lower_mark_eV": -5.1, "upper_mark_eV": -3.2}, "C 2p": {"electrons_per_atom": 2.9, "centre_eV": -5.11, "lower_mark_eV": -9.4, "upper_mark_eV": -2.0}, "Cl 3p": {"electrons_per_atom": 5.7, "centre_eV": -1.21, "lower_mark_eV": -3.1, "upper_mark_eV": -0.6}}, "shares_within_0.3_eV_of_the_valence_band_top_percent": {"N 2p": 47, "Cl 3p": 19, "Zn 3d": 10, "H 1s": 10, "C 2p": 6, "the rest": 7}, "shares_within_0.3_eV_of_the_conduction_band_bottom_percent": {"C 2p": 58, "N 2p": 34, "H 1s": 2, "Cl 3p": 1, "the rest": 4}, "shares_of_the_highest_filled_state_percent": {"N 2p": 46, "Cl 3p": 21, "Zn 3d": 10, "H 1s": 9, "C 2p": 7, "the rest": 7}, "shares_of_the_lowest_empty_state_percent": {"C 2p": 60, "N 2p": 32, "H 1s": 3, "the rest": 5}}, "structure": {"cell": {"a": 8.176, "b": 8.131, "c": 10.492, "alpha": 111.06, "beta": 95.99, "gamma": 104.82}, "sites": [["N", "2i", 0.1109, 0.1582, 0.3658], ["N", "2i", 0.2179, 0.0013, 0.786], ["N", "2i", 0.2231, 0.3074, 0.9898], ["H", "2i", 0.0408, 0.2928, 0.2424], ["H", "2i", 0.0589, 0.4162, 0.4238], ["H", "2i", 0.0845, 0.147, 0.4562], ["H", "2i", 0.0979, 0.4913, 0.0874], ["H", "2i", 0.1982, 0.8256, 0.5802], ["H", "2i", 0.2545, 0.7371, 0.7057], ["H", "2i", 0.3396, 0.3856, 0.4689], ["H", "2i", 0.3301, 0.245, 0.2927], ["H", "2i", 0.348, 0.693, 0.2841], ["H", "2i", 0.3533, 0.1118, 0.5311], ["H", "2i", 0.3638, -0.0095, 0.3558], ["H", "2i", 0.367, 0.6754, 0.9061], ["H", "2i", 0.3734, 0.3896, 0.713], ["H", "2i", 0.4655, 0.0285, 0.8822], ["H", "2i", 0.4673, 0.8032, 0.534], ["Zn", "2i", 0.0168, 0.1175, 0.8051], ["C", "2i", 0.0162, 0.2775, 0.3387], ["C", "2i", 0.1765, 0.8162, 0.6792], ["C", "2i", 0.2185, 0.4591, 0.0922], ["C", "2i", 0.2992, 0.2412, 0.3906], ["C", "2i", 0.3569, 0.0834, 0.8798], ["C", "2i", 0.3599, 0.5716, 0.203], ["C", "2i", 0.3685, 0.2594, 0.993], ["C", "2i", 0.3929, 0.1283, 0.4387], ["C", "2i", 0.4836, 0.6351, 0.9018], ["C", "2i", 0.4886, 0.4754, 0.7948], ["Cl", "2i", 0.0254, 0.3018, 0.6826], ["Cl", "2i", 0.1921, 0.8789, 0.068]], "relaxed_in": "r²SCAN+rVV10", "starting_structure": "a measured one from the Crystallography Open Database"}, "ground_state": {"method": "r²SCAN+rVV10", "program": "our DFT code", "energy_above_hull_meV_per_atom": 159, "magnetic_order": "none"}, "notes_on_the_results": {"notes": ["What a shell has below the lowest energy that is counted, as in the 2s bands of N, O and F, is left out, so its count can be short. That limit may run through a band here, so the marks and centres of H 1s may depend on it.", "The remaining notes are on the crystal's structure and ground state.", "Its volume ends 8% smaller than in the measured structure from which it began. The calculation leaves out thermal and zero-point expansion."]}, "run_times": {"this_property": ["Our DFT code, r²SCAN+rVV10 single point with density of states (62 atoms, 48 k-points, 336-point k-mesh for the density of states): 2.0 min on 16 vCPUs (AMD EPYC)."]}}